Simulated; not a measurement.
{"what": "Modifying a surface, as before an etch: added F, on bare NiAl(110)", "coverage": "24 F atoms in the cell, which is 26.0 per nm², or 3 for each (1×1) cell of the unreconstructed face", "series": "The coverage changes, through 1, 4, 8, 12, 16 and 24 in the cell.", "method": "Plane-wave PAW DFT in our DFT code, with a smooth cutoff centred on 570 eV, a Γ-centred 3×3 mesh, a dipole correction, and Gaussian smearing of 0.2 eV, extrapolated to zero. Slabs and gases were relaxed in r²SCAN+rVV10. RPBE and rev-vdW-DF2 are single points on the r²SCAN+rVV10 structures and lattice, and of those only rev-vdW-DF2 has dispersion. The cell keeps the untreated lattice, so a modified layer can be strained. Energies have no zero-point, thermal or spin–orbit terms, and none is a barrier. Each slab's energy had a search for lower electronic states, spin-polarised ones included. Each gas is the lowest of a few shapes, in each functional's own lowest spin, which needn't be the measured ground state.", "starting_surface": "Al₃₂Ni₃₂, over 92.4 Å². The slab was cut from the bulk crystal, with 4 atomic layers. The lowest 2 are held at the bulk's places.", "search": "Basin hopping with short anneals, on the learned potentials PET-MAD-XS and PET-MAD-S (1.6), which have no spin, tried 18,260 structures, with the added atoms on the surface, in its bonds and beneath it. From the lowest, 400 more were tried on another learned potential. The lowest structures at a neighbouring coverage (after a further search) and with other added elements were also tried here, first on a learned potential. The surface's own atoms could move, but none was added or lost. A structure didn't count if a molecule had come off, if two like added atoms had bonded, if one lay among the held atoms, or if it stood over 6 Å above the starting top. DFT calculated 20 of them and relaxed 5, with PET-MAD-S choosing the optimiser's steps. DFT ranked them without spin, apart from the few that had a search for lower states, and then tried 19 of the others again with spin. The lowest in this cell needn't be the real surface's form, nor one that it can reach.", "known_errors": "This kind's check against measurements passed for structures, and missed for energies and levels. In r²SCAN+rVV10, 25 bond lengths of adatoms on metals, Si and Ge were off by a mean 1.3% (0.03 Å), and the commonest site was right in all 30 layers, though for I on Ni(100) the lowest structure was a rebuilt one, and not the measured overlayer. It overbound H, O, Cl and I on metals by a mean 12% of the bond to the free atom (0.41 eV in 14 cases, against a mark of 8%), and by 28% in the four with a halogen. On those 14, rev-vdW-DF2 erred by 12% and RPBE by 5%. They take the lowest calculated coverage, which can be below the measured one. In r²SCAN+rVV10, eight changes of a work function, ionisation energy or electron affinity were off by a mean 38% (0.51 eV, against a mark of 25%), and 11 of 12 measured signs were right. The largest error was 87% (2.6 eV), for O on diamond, where the search found a rebuilt layer that the real surface needn't have. Against nine measured enthalpies of reactions among main-group gases, the bare electronic energies were off by a mean 2% (0.16 eV) in r²SCAN+rVV10, 8% in RPBE, 5% in rev-vdW-DF2 and 2% in HSE06. Against four of tungsten's fluorides, which also lack spin–orbit coupling, r²SCAN+rVV10 overbound by a mean 7% (0.9 eV). Removal energies haven't been checked against measurements, and aren't etch rates. They can jump by several eV between coverages, with how well the hole heals. Of about 1,600 whose remaining atoms another calculation also reached, a fifth were over 10% lower with the rest in its lowest known form. RPBE's removal energies can be far below the others'. In one test each on Si, TiN and HfO₂, relaxing the slabs in RPBE at its own volume raised them by 1, 5 and 19% (up to 0.65 eV), which closed under a fifth of that difference. A second search, twice as hard and from another seed, ended over 0.05 eV a cell above or below the first in 3 of 78 plain overlayers, and in 33 of 76 rebuilt layers. Those 33 differed by a median 3% of the mean reaction energy (0.04 eV), and four by over 10%. On the same structures and one k-point, VASP differed from our DFT code by a mean 0.7% in both 173 reaction energies (0.01 eV) and 100 removal energies (0.03 eV). Lower structures can still have been missed. A rebuilt layer's shift of levels depends on the structure that its search ended in, which all the methods share. In 76 such layers a second search moved it by a mean 22% (0.24 eV) in r²SCAN+rVV10, and by up to 2 eV, with a change of sign. It moved 78 plain overlayers' shifts by a mean 4%, and seven of those by 0.05 to 0.5 eV.", "lowest_structure_in_r²SCAN+rVV10": "Back bonds broken in the cell: 56. Added atoms that lie beneath a neighbour: 9. Atoms other than H, N, O, S and halogens that lie over 1.2 Å from the starting places that they best match: 8 Al (up to 5.6 Å; 8 lifted by over 1.5 Å, and at most 5.6) and 6 Ni (up to 2.5 Å). With so many moved, another matching of the atoms could give far fewer broken and new bonds. New bonds among the surface's own atoms: 22 Ni–Ni and 5 Al–Ni.", "reaction_energies_eV (negative is downhill)": [{"reaction": "1/2 F₂(g) → F(surface)", "mean_from_the_starting_surface": {"r²SCAN+rVV10": -4.5, "RPBE": -3.87, "rev-vdW-DF2": -4.25}, "methods_on_its_sign": "they agree", "mean_from_16_to_24_in_the_cell": {"r²SCAN+rVV10": -4.52, "RPBE": -3.82, "rev-vdW-DF2": -4.19}}, {"reaction": "F(g) → F(surface)", "mean_from_the_starting_surface": {"r²SCAN+rVV10": -5.36, "RPBE": -4.84, "rev-vdW-DF2": -5.42}, "methods_on_its_sign": "they agree"}, {"reaction": "HF(g) → F(surface) + 1/2 H₂(g)", "mean_from_the_starting_surface": {"r²SCAN+rVV10": -1.69, "RPBE": -1.17, "rev-vdW-DF2": -1.53}, "methods_on_its_sign": "they agree"}], "taking_off_an_atom": {"about": "The energy to take one atom of the surface into the gas, alone or with ligands from within 5 Å. PET-MAD-S ranked up to 12 unlike atoms that have enough within that reach, mostly with only their own and the nearest others, and DFT relaxed what the easiest of those left behind. That had no further search, so each value is an upper bound on its reaction's energy in this cell. A lone atom was taken from a modified site. Bonds and moves are net changes, since a like atom can drop into the hole. Only these products were tried.", "from_this_surface": [{"leaves_as": "Ni(g)", "its_unpaired_electrons_in_r²SCAN+rVV10": 2, "energy_eV": {"r²SCAN+rVV10": 5.43, "RPBE": 4.15, "rev-vdW-DF2": 5.04}, "methods_on_the_sign": "they agree", "bonds_cut": {"Al–Ni": 1, "Ni–Ni": 3, "Ni–F": 2}, "atoms_tried": 1, "largest_move_of_the_rest_Å": 0.35}, {"leaves_as": "NiF₂(g)", "its_unpaired_electrons_in_r²SCAN+rVV10": 2, "energy_eV": {"r²SCAN+rVV10": 6.82, "RPBE": 5.54, "rev-vdW-DF2": 6.83}, "methods_on_the_sign": "they agree", "bonds_cut": {"Ni–Ni": 5, "Al–Ni": 3, "Al–F": 3}, "net_bonds_gained_by_the_rest": {"Al–Ni": 1, "Al–F": -1}, "its_ligands": "It had none of its 2 ligands, and took 2 from other atoms.", "atoms_tried": 5, "largest_move_of_the_rest_Å": 1.88}, {"leaves_as": "AlF₃(g)", "its_unpaired_electrons_in_r²SCAN+rVV10": 0, "energy_eV": {"r²SCAN+rVV10": 3.45, "RPBE": 0.81, "rev-vdW-DF2": 2.43}, "methods_on_the_sign": "they agree", "bonds_cut": {"Al–F": 5, "Ni–F": 1}, "net_bonds_gained_by_the_rest": {"Al–F": 2}, "its_ligands": "It had 3 of its 3 ligands already.", "atoms_tried": 10, "largest_move_of_the_rest_Å": 1.23, "doubts": ["Some of these results are doubtful; see the notes after them."], "notes_on_the_results": {"doubts": ["It's magnetic in r²SCAN+rVV10 (1.4 μB over all atoms) but hardly or not at all in rev-vdW-DF2, so that may be r²SCAN's known excess of magnetism."]}}], "from_the_starting_surface": [{"leaves_as": "Ni(g)", "its_unpaired_electrons_in_r²SCAN+rVV10": 2, "energy_eV": {"r²SCAN+rVV10": 5.87, "RPBE": 5.21, "rev-vdW-DF2": 5.91}, "methods_on_the_sign": "they agree", "bonds_cut": {"Al–Ni": 6}, "atoms_tried": 1, "largest_move_of_the_rest_Å": 0.11}]}, "the_modified_layer": {"about": "All in r²SCAN+rVV10, as means over each group. For the surface's own atoms, two numbers are the values before and after the modification. Bonds are judged by distance. A back bond joins two of the starting surface's atoms, other than H and terminal groups, and counts as broken once it's 25% longer or another atom has gone into it. ICOHP (more negative for a stronger covalent bond, and not a bond energy) and the bond order ICOBI come from our DFT code's own, still provisional projection, and compare only between bonds of the same elements. Bader's charges are left out where their basins are in doubt. Löwdin's depend on the projection, and show only trends.", "added_atoms": [{"atoms": "13 F, bonded to 2 Al", "height_over_those_Å": 0.57, "Bader_charge_e": -0.9, "Löwdin_charge_e": -0.46, "F–Al": {"length_Å": 1.803, "range_Å": [1.72, 1.96], "ICOHP_eV": -5.23, "ICOBI": 0.38}}, {"atoms": "7 F, bonded to 2 Al, with at least one of those over 0.6 Å above it", "height_over_those_Å": -0.16, "Bader_charge_e": -0.93, "Löwdin_charge_e": -0.47, "F–Al": {"length_Å": 1.824, "range_Å": [1.74, 1.95], "ICOHP_eV": -5.02, "ICOBI": 0.36}}, {"atoms": "2 F, bonded to 1 Al and 1 Ni, with at least one of those over 0.6 Å above it", "height_over_those_Å": 0.08, "Bader_charge_e": -0.87, "Löwdin_charge_e": -0.55, "F–Ni": {"length_Å": 2.075, "ICOHP_eV": -1.09, "ICOBI": 0.12}, "F–Al": {"length_Å": 1.737, "ICOHP_eV": -6.43, "ICOBI": 0.46}}, {"atoms": "2 F, bonded to 1 Al", "height_over_those_Å": 1.44, "Bader_charge_e": -0.87, "Löwdin_charge_e": -0.56, "F–Al": {"length_Å": 1.652, "ICOHP_eV": -7.65, "ICOBI": 0.62}}], "lowest_and_highest_added_atom_over_the_starting_top_Å": [0.38, 5.05], "mean_distance_to_the_nearest_like_added_atom_Å": {"F": 2.47}, "the_surface's_atoms": [{"atoms": "2 Al, bonded to 2 F of the added atoms", "rise_Å": -0.22, "Bader_charge_e": [1.51, 2.06], "change_of_Löwdin_charge_e": 0.63, "back_bonds_an_atom": {"before": 6.0, "kept": 4.5, "broken": 1.5, "new": {"Ni": 0.5}}, "kept_back_bonds": {"to": "Ni", "length_Å": [2.517, 2.533], "ICOHP_eV": [-1.35, -1.58], "ICOBI": [0.229, 0.255]}}, {"atoms": "1 Al, bonded to 3 F of the added atoms", "rise_Å": 0.03, "Bader_charge_e": [1.51, 2.14], "change_of_Löwdin_charge_e": 0.88, "back_bonds_an_atom": {"before": 6.0, "kept": 4.0, "broken": 2.0}, "kept_back_bonds": {"to": "Ni", "length_Å": [2.521, 2.62], "ICOHP_eV": [-1.32, -1.62], "ICOBI": [0.223, 0.252]}}, {"atoms": "3 lifted Al, bonded to 3 F of the added atoms", "rise_Å": 2.41, "Bader_charge_e": [1.68, 2.24], "change_of_Löwdin_charge_e": 1.13, "back_bonds_an_atom": {"before": 6.7, "kept": 1.3, "broken": 5.3, "new": {"Ni": 0.7}}, "kept_back_bonds": {"to": "Ni", "length_Å": [2.482, 2.438], "ICOHP_eV": [-1.63, -2.15], "ICOBI": [0.281, 0.371]}}, {"atoms": "2 lifted Al, bonded to 5 F of the added atoms", "rise_Å": 3.9, "Bader_charge_e": [1.76, 2.65], "change_of_Löwdin_charge_e": 1.96, "back_bonds_an_atom": {"before": 7.0, "kept": 0.0, "broken": 7.0}}, {"atoms": "3 lifted Al, bonded to 6 F of the added atoms", "rise_Å": 2.97, "Bader_charge_e": [1.68, 2.66], "change_of_Löwdin_charge_e": 1.86, "back_bonds_an_atom": {"before": 6.7, "kept": 0.0, "broken": 6.7}}, {"atoms": "1 Ni, bonded to 2 F of the added atoms", "rise_Å": 0.08, "Bader_charge_e": [-1.81, 0.33], "change_of_Löwdin_charge_e": 0.21, "size_of_the_Hirshfeld_moment_μB": [0, 1.05], "back_bonds_an_atom": {"before": 6.0, "kept": 1.0, "broken": 5.0, "new": {"Ni": 3.0}}, "kept_back_bonds": {"to": "Al", "length_Å": [2.38, 2.639], "ICOHP_eV": [-1.43, -1.61], "ICOBI": [0.228, 0.293]}}], "broken_back_bonds_in_the_cell": 56, "the_cell's_net_and_summed_absolute_moments_μB": {"after": [1.21, 1.5]}}, "levels_eV": {"work_function_before_and_after": {"r²SCAN+rVV10": [4.87, 6.03], "RPBE": [4.62, 5.83], "rev-vdW-DF2": [4.89, 6.16]}, "its_change": {"r²SCAN+rVV10": 1.16, "RPBE": 1.21, "rev-vdW-DF2": 1.27}}, "other_structures": {"others_that_r²SCAN+rVV10_relaxed_to_within_0.01_to_0.2_eV_a_cell": 3, "some_with_other_sites_or_bonds (which needn't be the next lowest)": [{"r²SCAN+rVV10_energy_above_this_one_eV_a_cell": 0.03, "added_atoms": "14 F bonded to 2 Al; 7 F bonded to 2 Al, with at least one of those over 0.6 Å above it; 2 F bonded to 1 Al and 1 Ni, with at least one of those over 0.6 Å above it; 1 F bonded to 1 Al. Broken bonds of the surface's own: 54. New ones: 29."}]}, "structure": {"about": "Relaxed in r²SCAN+rVV10, in Cartesian Å, and without its 32 deepest atoms.", "cell": [[11.43, 0.0, 0.0], [-5.715, 8.082, 0.0], [0.0, 0.0, 26.0]], "added": ["F 4.74 4.03 13.19", "F 0.89 5.29 12.57", "F 2.64 3.63 11.77", "F 4.46 1.86 11.65", "F 0.65 2.46 11.18", "F 6.08 3.84 11.06", "F 4.26 5.59 11.06", "F 2.83 7.71 10.92", "F -1.73 6.82 10.87", "F 7.83 2.09 10.87", "F 2.39 0.60 10.86", "F -0.64 4.48 10.77", "F 5.46 8.01 10.66", "F 5.98 0.20 10.58", "F -3.06 4.59 10.44", "F 1.67 4.93 9.82", "F 4.07 3.42 9.71", "F -0.50 1.85 9.10", "F 4.13 0.96 9.01", "F 2.00 2.28 8.97", "F -0.37 6.23 8.83", "F -4.53 8.00 8.71", "F -2.91 6.23 8.70", "F -1.60 3.99 8.52"], "others": ["Al 4.38 3.81 11.59", "Al 1.06 4.25 11.30", "Al 4.19 0.46 10.68", "Al 0.92 1.18 9.96", "Al 4.15 6.95 9.94", "Al 7.54 0.65 9.83", "Al 7.19 3.44 9.78", "Al -1.64 5.40 9.67", "Al 3.66 2.59 8.17", "Ni 1.52 5.95 8.02", "Al 6.88 6.36 7.92", "Al 9.69 2.27 7.90", "Ni 2.92 8.00 7.88", "Ni 7.24 2.04 7.87", "Ni 5.88 4.09 7.79", "Ni 4.35 6.04 7.78", "Al 6.93 0.09 6.23", "Al 4.62 7.93 6.20", "Ni 4.05 4.10 6.20", "Al 1.41 4.07 6.16", "Al 7.45 3.86 6.15", "Ni 5.49 2.15 6.11", "Al 4.13 0.01 6.09", "Ni 2.74 6.22 5.97", "Ni -1.40 3.99 5.96", "Ni -4.25 8.02 5.96", "Ni -0.04 6.09 5.93", "Ni 2.81 2.03 5.92", "Ni 5.83 5.81 5.91", "Ni 0.02 2.00 5.91", "Ni 8.71 1.75 5.89", "Ni -2.84 6.02 5.88"]}, "run_times": ["r²SCAN+rVV10 relaxation of the starting surface in our DFT code, with other functionals' single points (64 atoms): 1,199 s on 16 vCPUs (AMD EPYC).", "r²SCAN+rVV10 relaxations of a gas in our DFT code, with other functionals' single points, 7 runs (1 to 4 atoms): 29 to 2,319 s each on 8 vCPUs (AMD EPYC, Intel Xeon).", "relaxations with the treatment undone, on the learned potential PET-MAD-S (1.6): 17 s on 32 vCPUs (AMD EPYC).", "r²SCAN+rVV10 relaxations of the surfaces that products leave behind, in our DFT code, with other functionals' single points, 2 runs (63 to 84 atoms): 813 to 4,806 s each on 32 vCPUs (Intel Xeon).", "basin hopping on the learned potentials PET-MAD-XS and PET-MAD-S (1.6), 4 runs (88 atoms): 1,573 to 3,552 s each on 16 vCPUs (AMD EPYC).", "random changes to structures, with no calculation, 2 runs: 5 s each on 4 vCPUs (AMD EPYC).", "relaxations with a learned potential, and not DFT, 4 runs (88 atoms): 1 to 74 s each on one shared H100.", "r²SCAN+rVV10 relaxations of a coverage's candidates in our DFT code, with other functionals' single points, 2 runs (88 atoms): 1,904 to 3,931 s each on 32 vCPUs (AMD EPYC)."]}